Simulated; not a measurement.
{"formula": "CaAlSiO4(OH)", "space_group": "P2_12_12_1", "property": "large polarons", "method": {"name": "r²SCAN, by Fröhlich's model and Feynman's solution of it, from the band masses, the Born charges and the vibrations at Γ", "program": "dft", "known_error": "In our tests on six simple semiconductors and halides, the electrons' coupling lay within 20% of the value that follows from measurements in five (listed by Devreese, arXiv:cond-mat/0004497) and was half of it in CuCl (whose measured phonon we took from memory), and holes, edges of d or f bands and compounds of Pb, Bi or Po weren't tested."}, "notes": ["Masses are in electron masses, at the polar phonons' energy from each band edge, and α is the Fröhlich coupling. The model leaves out short-range forces, which can trap a carrier whatever its α.", "Here k is in the reciprocal vectors of the cell that is given.", "The remaining notes are on the crystal's structure and ground state.", "The gap in r²SCAN is typically 20 to 30% too narrow, by our tests."], "values": {"electron_frohlich_coupling": 1.86, "electron_polaron_binding_meV": 168, "electron_polaron_mass_m_e": 0.62, "hole_frohlich_coupling": 5.98, "hole_polaron_binding_meV": null, "hole_polaron_mass_m_e": null, "mean_longitudinal_polar_phonon_meV": 88}, "structure": {"cell": {"a": 5.68, "b": 7.048, "c": 8.529}, "sites": [["Ca", "4a", 0.0297, 0.1376, 0.3361], ["Al", "4a", 0.243, 0.2612, 0.9951], ["H", "4a", 0.0189, 0.9777, 0.0081], ["Si", "4a", 0.0124, 0.6192, 0.8099], ["O", "4a", 0.0046, 0.1039, 0.0652], ["O", "4a", 0.0101, 0.9286, 0.5715], ["O", "4a", 0.0726, 0.7878, 0.9316], ["O", "4a", 0.2322, 0.1475, 0.79], ["O", "4a", 0.2417, 0.6122, 0.6924]], "relaxed_in": "r²SCAN", "starting_structure": "a measured one from the Crystallography Open Database"}, "ground_state": {"method": "r²SCAN", "program": "dft", "energy_above_hull_meV_per_atom": 0, "magnetic_order": "none"}, "notes_on_the_results": {"notes": ["ε∞ is 2.99 and ε₀ is 8.75, and 1/ε∞ − 1/ε₀, as a mean over directions, is 0.219. The longitudinal polar modes that screen most lie between 45 and 145 meV. One mean stands for them only roughly.", "Electrons, at Γ: the conductivity mass is 0.44, and α uses ⟨√m⟩² = 0.44. Summed over the polar modes, α is 1.86, and with a mean phonon of 88 meV the length √(ħ/2mω) is 9.9 Å. The polaron is bound by 168 meV, and its mass is 0.62.", "Holes, at a point near k = (0.22, 0, 0): the conductivity mass is 4.2, and α uses ⟨√m⟩² = 4.5. Summed over the polar modes, α is 5.98, and with a mean phonon of 88 meV the length √(ħ/2mω) is 3.1 Å. The polaron is bound by 591 meV, and its mass is 30. The polaron's binding and mass count as no value, since so strongly coupled a carrier may well trap itself and hop, which a large polaron's model doesn't describe. At Γ the valence bands are within 0.05 eV of this edge, which a parabola with that conductivity mass wouldn't be, so the holes' values are rough."]}, "run_times": {"this_property": ["r²SCAN DFPT Γ-point phonons, permittivity and Born charges with their ground state (36 atoms, 24 k-points, further k-points of its own for the field's response): 73 s on 16 vCPUs (AMD EPYC).", "r²SCAN single point with band energies, 2 runs (36 atoms, 24 k-points): 18 s (bands at 56 k-points) and 32 s (bands at 99 k-points) on 16 vCPUs (Intel Xeon).", "r²SCAN single point with band energies (36 atoms, 24 k-points, bands at 1 k-point): 33 s on 4 vCPUs (Intel Xeon).", "Together these used 35 vCPU-minutes."]}}